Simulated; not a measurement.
{"formula": "FeBr2·4H2O", "space_group": "P2_1/c", "property": "relaxed structure and formation energy", "method": {"name": "r²SCAN+U+rVV10 (U = 2.5 eV on Fe)", "program": "dft", "known_error": "On molecular and organic crystals with hydrogen in our tests, none with a Hubbard U, it put 14 formation energies 0.1 eV per atom below their measured enthalpies, and made volumes 5% too small, on average. Its competing phases and elements may have used any of our builds. Put on one zero, their energies agreed within 0.13 meV per atom in nine of ten, but about one magnetic run in fifty ended in another state."}, "notes": ["A learned potential took the relaxation's first steps, and DFT finished it. No distortion of lower symmetry was looked for, except any that an order of spins or orbitals brings, so the crystal may be unstable against one.", "The hull is built from a list of measured and predicted phases of these elements, in the same method. Most of those were relaxed by a learned potential and then loosely by DFT, which in a few left the potential's cell as it was.", "The energies of the metals with a U, and of O₂, F₂ and Cl₂, each have a shift that is fitted to measured formation enthalpies.", "The formation energy leaves out zero-point energy, which matters with so much hydrogen.", "A label such as O1 counts that element's sites, in the structure's order.", "Our list of phases has no other structure of this formula, so none was compared.", "In our tests on oxides, the gap in r²SCAN with a U missed measured ones by 0.5 eV on average, and was about as often too wide as too narrow.", "r²SCAN+U+rVV10 can choose the wrong magnetic order, or give one to a crystal that really has none."], "caution": "Some of these results are doubtful; see the notes after them.", "values": {"formation_energy_eV_per_atom": -1.059, "energy_above_hull_meV_per_atom": 0, "band_gap_eV": 3.59, "gap_is_direct": true, "least_direct_gap_eV": 3.59, "density_g_per_cm3": 2.78, "volume_Å3_per_atom": 11.45, "magnetic_order": "ferromagnetic", "kind_of_order_is_decided_in_this_method": false, "net_moment_μB_per_formula_unit": 4.0, "dimensions_of_bonding": 0, "is_polar": false, "nearest_neighbours_Å": {"O–H": 0.97, "Fe–O": 2.07, "H–Br": 2.29}, "neighbours": {"Fe": "4 O (2 at 2.07 and 2 at 2.12 Å) and 2 Br at 2.68 Å [FeO₄Br₂ octahedron]", "O1 and O2": "2 H at 0.97 to 0.98 Å (104 to 106° apart) and 1 Fe at 2.07 to 2.12 Å", "H1, H2, H3 and H4": "1 O at 0.97 to 0.98 Å, facing 1 Br at 2.29 to 2.40 Å (O–H···Br 165 to 174°)", "Br": "2 H at 2.29 and 2.30 Å (bonded to other atoms) and 1 Fe at 2.68 Å"}, "lowest_mixture_of_other_formulas": [{"formula": "FeBr2·6H2O", "space_group": "C2/m", "share_of_atoms": 0.7, "formation_energy_eV_per_atom": -1.072, "structure_is_by_analogy": true}, {"formula": "FeBr2·2H2O", "space_group": "C2/m", "share_of_atoms": 0.3, "formation_energy_eV_per_atom": -1.029, "structure_is_from": "Alexandria"}], "energy_above_that_mixture_meV_per_atom": 0}, "structure": {"cell": {"a": 6.114, "b": 6.973, "c": 8.609, "beta": 110.57}, "sites": [["Fe", "2a", 0, 0, 0], ["O", "4e", 0.0006, 0.0002, 0.246], ["O", "4e", 0.2351, 0.2263, 0.0582], ["H", "4e", 0.1076, 0.5681, 0.213], ["H", "4e", 0.1099, 0.5671, 0.8409], ["H", "4e", 0.3406, 0.2341, 0.9954], ["H", "4e", 0.3402, 0.2343, 0.1738], ["Br", "4e", 0.3405, 0.7373, 0.0848]], "relaxed_in": "r²SCAN+U+rVV10 (U = 2.5 eV on Fe)", "before_relaxation": {"source": "a calculated one from the Materials Project", "space_group": "P2_1/c", "cell": {"a": 6.139, "b": 7.653, "c": 8.794, "beta": 111.22}, "sites": [["Fe", "2a", 0, 0, 0], ["O", "4e", 0.0093, 0.0047, 0.2451], ["O", "4e", 0.2681, 0.1899, 0.0613], ["H", "4e", 0.0911, 0.5745, 0.2123], ["H", "4e", 0.1087, 0.568, 0.8367], ["H", "4e", 0.3671, 0.2059, 0.9953], ["H", "4e", 0.3774, 0.2007, 0.1755], ["Br", "4e", 0.3115, 0.7296, 0.0789]]}}, "notes_on_the_results": {"notes": ["Another state ties with parallel spins, which are shown by convention.", "The lowest orders that were compared lie within 1 meV per magnetic atom of each other, so in this method the crystal would order only below about 10 K, if at all, unless other pairs of spins couple more strongly.", "The strongest bonds, judged by their lengths, form separate FeO₄H₈Br₂ groups, and the shortest contact between those is H–Br at 2.29 Å. Between atoms other than H it is O–O at 3.19 Å.", "The formation energy is relative to Fe's fitted energy, O₂'s fitted energy, H₂ molecules and solid Br₂.", "The magnetic order is undecided, since the lowest states are too close to rank with confidence.", "The gap depends on the order: in r²SCAN+U+rVV10 and on the same k-points, another state, with opposed spins and no net moment, has a gap that is 0.06 eV wider.", "Occupations of the d shells' natural orbitals, out of 1 for each spin, with U = 2.5 eV on Fe: Fe, majority 1.00 × 3, 0.99 × 2 and minority 0.99, 0.12, 0.08, 0.03, 0.02.", "The electrons with a U may settle in several states, and this is the lowest that a search found in this cell.", "The band gap is direct, at Γ. Both edges of the gap belong to the minority spin. The valence bands are as high at the zone-boundary point k = (0.5, 0, 0), to within 0.01 eV. Here k is in the reciprocal axes of the conventional cell."]}, "run_times": {"relaxation_and_ground_state": ["The learned potential PET-OMat, first guess at the structure, which DFT may not use (30 atoms): 12 s on 4 vCPUs (AMD EPYC).", "r²SCAN+U+rVV10 single point, 21 runs (spin-polarised): from 7 s (30 atoms, 20 k-points, light settings) to 24 s (60 atoms, 36 k-points, light settings) on 16 vCPUs (AMD EPYC), summing to 4.8 min.", "r²SCAN+U+rVV10 single point (30 atoms, 24 k-points, light settings): 10 s on 4 vCPUs (AMD EPYC).", "r²SCAN+U+rVV10 search for the lowest filling of the orbitals, 2 runs (30 atoms, spin-polarised, light settings): 39 s (12 k-points) and 85 s (6 k-points) on 4 vCPUs (AMD EPYC).", "r²SCAN+U+rVV10 relaxation, 8 runs (spin-polarised): from 14 s (30 atoms, 24 k-points, 2 steps) to 69 s (60 atoms, 72 k-points, 2 steps) on 16 vCPUs (AMD EPYC), summing to 4.6 min.", "r²SCAN+U+rVV10 single point with band energies, 2 runs (30 atoms, 144 k-points, spin-polarised): 21 s (bands at 22 k-points) and 35 s (bands at 85 k-points) on 16 vCPUs (AMD EPYC).", "Together these used 2.9 vCPU-hours."]}}